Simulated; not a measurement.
{"formula": "Mg2Al2Se5", "space_group": "P-3m1", "property": "dielectric response", "method": {"name": "r²SCAN perturbation theory for the field, and r²SCAN+rVV10 finite displacements for the vibrations, at 0 K", "program": "dft", "known_error": "In our tests against measurements, in r²SCAN, electronic permittivities of main-group and closed-shell compounds were typically 4% too high (65 crystals), and static ones under 20 were 4% off (85, mostly measured at room temperature)."}, "notes": ["The indices and the reflectance, at normal incidence, hold well below the gap and above the vibrations, and the polarisability is by Clausius and Mossotti's relation. A single permittivity is a mean over directions, and the single index and the reflectance follow from the mean electronic permittivity. The principal indices are listed lowest first, and the birefringence is their spread.", "Tensors have x along a and y in the plane of a and b, and a Born tensor is that of the atom at its site's listed position, with a row for each direction of the field. An element's sites are numbered in the structure's order.", "The listed frequencies are harmonic, at Γ and transverse, with each degenerate set given once. Stability away from Γ wasn't calculated.", "The remaining notes are on the crystal's structure and ground state.", "The gap in r²SCAN+rVV10 is typically 20 to 30% too narrow, by our tests."], "structure": {"cell": {"a": 3.873, "c": 16.034}, "sites": [["Mg", "2d", "1/3", "2/3", 0.099], ["Al", "2d", "1/3", "2/3", 0.67], ["Se", "1a", 0, 0, 0], ["Se", "2d", "1/3", "2/3", 0.3956], ["Se", "2d", "1/3", "2/3", 0.8126]], "relaxed_in": "r²SCAN+rVV10", "starting_structure": "a calculated one from the Materials Project"}, "values": {"static_permittivity": 9.43, "electronic_permittivity": 5.38, "ionic_permittivity": 4.05, "refractive_index": 2.32, "principal_refractive_indices": [2.294, 2.332, 2.332], "birefringence": 0.038, "reflectance_below_the_gap": 0.158, "electronic_polarisability_Å3_per_formula_unit": 29.5, "static_permittivity_tensor": [[10.5, 0, 0], [0, 10.5, 0], [0, 0, 7.34]], "electronic_permittivity_tensor": [[5.44, 0, 0], [0, 5.44, 0], [0, 0, 5.26]], "born_charges_e": [{"site": "Mg", "mean": 2.26, "tensor": [[2.36, 0, 0], [0, 2.36, 0], [0, 0, 2.06]]}, {"site": "Al", "mean": 2.43, "tensor": [[2.55, 0, 0], [0, 2.55, 0], [0, 0, 2.17]]}, {"site": "Se1", "mean": -2.35, "tensor": [[-2.49, 0, 0], [0, -2.49, 0], [0, 0, -2.08]]}, {"site": "Se2", "mean": -1.75, "tensor": [[-2.15, 0, 0], [0, -2.15, 0], [0, 0, -0.95]]}, {"site": "Se3", "mean": -1.76, "tensor": [[-1.52, 0, 0], [0, -1.52, 0], [0, 0, -2.24]]}], "infrared_active_frequencies_cm-1": [47, 100, 130, 197, 225, 285, 285, 460], "permittivity_that_each_adds": [0.18, 0.29, 0.0, 0.06, 1.6, 1.28, 0.49, 0.14], "other_optical_frequencies_cm-1": [38, 70, 74, 189, 229, 285, 328, 479], "highest_polar_longitudinal_frequency_cm-1": 480}, "ground_state": {"method": "r²SCAN+rVV10", "program": "dft", "energy_above_hull_meV_per_atom": 17, "magnetic_order": "none"}, "notes_on_the_results": {"notes": ["Of the 4.05 that the ions add to the mean permittivity, 1.60 comes from the vibration at 225 cm⁻¹ (kinetic energy 81% Mg and 19% Se), 1.28 from that at 285 cm⁻¹ (75% Al and 25% Se) and 0.49 from that at 285 cm⁻¹ (78% Mg and 22% Se). The lowest vibration that adds 0.1 or more is at 47 cm⁻¹ (78% Se and 14% Al), and adds 0.18. The polar vibrations' mean frequency, weighted by what each adds and taken over inverse squares, is 156 cm⁻¹.", "The lowest optical vibration's kinetic energy is 76% Se and 22% Al, and the highest one's 83% Al and 17% Se.", "The structure's symmetry forbids piezoelectricity."]}, "run_times": {"this_property": ["r²SCAN+rVV10 finite-difference Γ-point phonons with their ground state (9 atoms, 98 k-points): 37 s on 16 vCPUs (AMD EPYC).", "r²SCAN DFPT permittivity and Born charges with their ground state (9 atoms, 98 k-points, 300-point k-mesh for the density and further k-points of its own for the field's response): 29 s on 16 vCPUs (AMD EPYC).", "Together these used 18 vCPU-minutes."]}}